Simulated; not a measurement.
{"formula": "FeCo6Pt", "space_group": "C2/m", "property": "orbital make-up of the electronic states", "method": {"name": "r²SCAN, with Löwdin's projections of the states", "program": "our DFT code", "known_error": "In our tests on 61 crystals, our DFT code and VASP agreed within 0.05 eV on a centre and 1 point on a share nine times in ten, but another choice of orbitals often changes a share by 10 to 60% of itself, and typically moves a centre by 0.1 eV, or by 0.3 for an early metal's d and 0.7 for a metal's p."}, "notes": ["Our DFT code projects the states on free atoms' orbitals, made orthogonal by Löwdin's method, and our own script averages over energy, so counts and shares are approximate.", "A shell's centre is the mean energy of the middle 80% of its filled states, over all its element's atoms, and its marks are the means around their 10% and 90% points. Its count includes its share of the bonds, so a formally empty shell has one too.", "Energies are from the Fermi level, and states are counted down to −12 eV. A shell may have gaps between its marks, so its centre is a mean and needn't be a level. Weight in a distant band can pull a mark far out, and the centre too.", "Densities of states are of both spins, and are converged to about 5%, except beside narrow peaks and in dips. Those at the Fermi level are averaged over about 0.1 eV, so beside a steep edge they take in its tail.", "The rest of the states lies in shells that aren't named, such as most elements' outer s, or in no orbital, as between the atoms. Most metals' empty p shells aren't projected on, so their neighbours' counts and shares take in part of that weight.", "These states are calculated without spin–orbit coupling, which would split Pt 5d.", "The remaining notes are on the crystal's structure and ground state.", "r²SCAN puts the magnetic metals Cr, Fe and Co too low in energy beside many of their compounds, so one that has been made can seem unstable, most of all where that element is among its competing phases.", "r²SCAN can give a metal moments that are too large, or that the real one lacks, and can choose the wrong order."], "values": {"filled_shells": {"Fe 3d": {"electrons_per_atom": 6.7, "centre_eV": -3.02, "lower_mark_eV": -5.1, "upper_mark_eV": -1.0}, "Co 3d": {"electrons_per_atom": 7.7, "centre_eV": -2.84, "lower_mark_eV": -5.1, "upper_mark_eV": -0.9}, "Pt 5d": {"electrons_per_atom": 9.0, "centre_eV": -4.34, "lower_mark_eV": -6.2, "upper_mark_eV": -1.5}}, "states_at_the_fermi_level_per_eV_per_atom": 0.81, "mean_states_per_eV_per_atom_in_ranges_from_the_fermi_level": {"−1.5 to 0 eV": 1.01, "−0.3 to 0 eV": 0.78, "0 to 0.3 eV": 0.83, "0 to 1.5 eV": 1.03}, "shares_at_the_fermi_level_percent": {"Co 3d": 72, "Fe 3d": 9, "Pt 5d": 6, "the rest": 13}, "states_at_the_fermi_level_per_eV_per_atom_of_its_element": {"Fe 3d": 0.6, "Co 3d": 0.78, "Pt 5d": 0.39}}, "structure": {"cell": {"a": 8.055, "b": 3.575, "c": 7.235, "beta": 116.72}, "sites": [["Fe", "2a", 0, 0, 0], ["Co", "4i", 0.2437, 0, 0.3644], ["Co", "4i", 0.2531, 0, 0.8781], ["Co", "4i", 0.4958, 0, 0.2413], ["Pt", "2c", 0, 0, 0.5]], "relaxed_in": "r²SCAN", "starting_structure": "a calculated one from the Alexandria database"}, "ground_state": {"method": "r²SCAN", "program": "our DFT code", "energy_above_hull_meV_per_atom": 91, "magnetic_order": "ferromagnetic"}, "notes_on_the_results": {"notes": ["Within 1.5 eV of the Fermi level the density of states, per eV and atom and averaged over about 0.1 eV, is highest (1.60) at the lower end of that range. Within 1.5 eV of the Fermi level it is lowest (0.76) at −0.20 eV."]}, "run_times": {"this_property": ["Our DFT code, r²SCAN single point with density of states (8 atoms, 11×11×11 k-mesh, 21×21×21 k-mesh for the density of states, spin-polarised): 8.9 min on 16 vCPUs (AMD EPYC)."]}}